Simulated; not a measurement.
{"series": "S on Si in SiGe", "what_changes": "the dopant's concentration, and with it the shape of its ordered array", "about": "These values are gathered from the members' own records, and the series may have further members that aren't given here. A pair of members is compared in the methods that have both. The methods disagree on it if two put it in opposite orders, each by more than any stated margin, and it's otherwise too close to tell if one is within that margin. Signs are counted likewise. A percentage is null where the mean size is within the margin. Agreement between methods doesn't show that they're right.", "quantities": [{"quantity": "the gap between the cell's own filled and empty bands, at the undoped lattice, in eV", "methods_and_checks": ["Plane-wave PAW calculations in VASP 6.6.1 (our patched build) of ordered supercells with the undoped lattice, on r²SCAN's structures (with rVV10 in a layered host), with no spin–orbit coupling. Our own script unfolds their bands onto the host's. It's over the k-points that were run, and counts the dopant's own bands. It's negative where they overlap, and isn't given where the carriers are clearly free or a band is partly filled."], "members": [{"member": "1.56% of the Si sites (3.7×10²⁰ cm⁻³)", "note": "Another site or form lies close, and the other methods might prefer it. In HSE06, r²SCAN, TASK and LAK its carriers are neither clearly free nor clearly bound. In HSE06, r²SCAN, TASK and LAK a band edge isn't well defined.", "HSE06": 0.173, "r²SCAN": 0.038, "TASK": 0.076, "LAK": 0.082}, {"member": "3.12% of the Si sites (7.3×10²⁰ cm⁻³)", "note": "Another site or form lies close, and the other methods might prefer it. In HSE06, r²SCAN, TASK and LAK its carriers are neither clearly free nor clearly bound. In HSE06, r²SCAN, TASK and LAK a band edge isn't well defined.", "HSE06": 0.173, "r²SCAN": -0.068, "TASK": -0.021, "LAK": -0.009}, {"member": "6.25% of the Si sites (1.5×10²¹ cm⁻³)", "note": "Another site or form lies close, and the other methods might prefer it. In HSE06, r²SCAN, TASK and LAK its carriers are neither clearly free nor clearly bound. In HSE06, r²SCAN, TASK and LAK a band edge isn't well defined.", "HSE06": 0.078, "r²SCAN": -0.008, "TASK": 0.059, "LAK": 0.071}], "agreement": {"margin": 0.01, "all methods": {"on_each_member's_sign": {"agree": 1, "disagree": 1, "too_close_to_tell": 1}, "on_each_pair's_order": {"agree": 1, "disagree": 1, "too_close_to_tell": 1}}, "r²SCAN against HSE06": {"on_each_member's_sign": {"agree": 1, "disagree": 1, "too_close_to_tell": 1}, "on_each_pair's_order": {"agree": 1, "disagree": 1, "too_close_to_tell": 1}, "mean_difference": -0.154, "mean_absolute_difference_as_percent_of_the_mean_size": 109.0, "mean_absolute_difference_in_changes_between_members_as_percent_of_their_mean_size": 163.2}, "TASK against HSE06": {"on_each_member's_sign": {"agree": 2, "disagree": 1}, "on_each_pair's_order": {"agree": 1, "disagree": 1, "too_close_to_tell": 1}, "mean_difference": -0.103, "mean_absolute_difference_as_percent_of_the_mean_size": 73.1, "mean_absolute_difference_in_changes_between_members_as_percent_of_their_mean_size": 184.2}, "LAK against HSE06": {"on_each_member's_sign": {"agree": 2, "disagree": 0, "too_close_to_tell": 1}, "on_each_pair's_order": {"agree": 1, "disagree": 1, "too_close_to_tell": 1}, "mean_difference": -0.0933, "mean_absolute_difference_as_percent_of_the_mean_size": 66.0, "mean_absolute_difference_in_changes_between_members_as_percent_of_their_mean_size": 184.2}}}, {"quantity": "the lattice's mean linear strain over the dopants' density, in Å³", "methods_and_checks": ["r²SCAN in VASP 6.6.1 (our patched build): the stress of an ordered supercell, relaxed at the undoped lattice, over the host's stiffness. Against measured lattices, for 17 dopants in Si, Ge, diamond, GaAs, GaSb and two oxides, the median error in the strain over the dopants' density was 0.25 Å³, or 9%, with every sign right, which passed our check. In those oxides, Nb's in SrTiO₃ was 1% too large, and Sn's in In₂O₃ 37% too small. It has no layered host."], "members": [{"member": "1.56% of the Si sites (3.7×10²⁰ cm⁻³)", "note": "Another site or form lies close, and the other methods might prefer it. In HSE06, r²SCAN, TASK and LAK its carriers are neither clearly free nor clearly bound. In HSE06, r²SCAN, TASK and LAK a band edge isn't well defined.", "r²SCAN": 1.11}, {"member": "3.12% of the Si sites (7.3×10²⁰ cm⁻³)", "note": "Another site or form lies close, and the other methods might prefer it. In HSE06, r²SCAN, TASK and LAK its carriers are neither clearly free nor clearly bound. In HSE06, r²SCAN, TASK and LAK a band edge isn't well defined.", "r²SCAN": 1.13}, {"member": "6.25% of the Si sites (1.5×10²¹ cm⁻³)", "note": "Another site or form lies close, and the other methods might prefer it. In HSE06, r²SCAN, TASK and LAK its carriers are neither clearly free nor clearly bound. In HSE06, r²SCAN, TASK and LAK a band edge isn't well defined.", "r²SCAN": 1.15}]}]}